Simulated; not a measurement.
{"material": "amorphous Ge₄₉In₁₃Te₃₈", "family": "selector and phase-change alloys", "design": {"base": "Ge", "second": "Te", "second_percent": 38, "third": "In", "third_percent": 13, "fourth": null, "fourth_percent": 0}, "nominal_atomic_percent": {"Ge": 49.0, "In": 13.0, "Te": 38.0}, "method": "One cell of this glass, which learned potentials quenched from the melt and DFT then relaxed. One cell's values scatter about the glass's. The melts were cooled under a load, which was chosen to bring six trial glasses near their measured densities. So fast a quench leaves more disorder than a real glass has, and the composition may really crystallise or unmix. VASP then calculated the cells in r²SCAN+rVV10 at one k-point, without spin. A cell counts as relaxed if no force is over 0.15 eV/Å. A learned potential proposes how the ions follow a strain or a field, and directions in which it slides are pinned. That can leave one cell's modulus a fifth too high. The moduli are Voigt's averages, an upper bound. Neighbours are counted within 0.4 Å of the sum of their covalent radii but not across four-membered rings, and their means are over the atoms. The mean bond length averages each kind of bond's median. The formation energy is from the elements' crystals and molecules, whose runs had their own cutoff and k-meshes, with no correction. The electrons' responses are plain r²SCAN's. The spectrum is of independent electrons on a finer mesh, with the empty bands raised by HSE06's shift. Tauc's line is fitted where α is 100,000 to 400,000 per cm. The index is at 1550 nm, from that spectrum alone. The index leaves out the defects' absorption, below the Tauc gap or under 0.25 eV in r²SCAN. A nearly gapless cell's index can be a fifth from the others'.", "check_against_measurements": {"summary": "Against measurements on chalcogenide films and glasses, this method's mean error, and its root-mean-square error in a change, were: density 3% low and 4% (32 cases, and 1 with no value); Young's modulus 14% low and 20% (32 cases); index 7% high and 11% (18 cases); dielectric constant κ 4% high and 24% (8 cases, and 2 with no value); Tauc gap 22% low and 29% (27 cases). Over amorphous materials of all sorts, they were 1% high and 2% for 50 bond lengths, and 1% high and 13% for 53 coordination numbers. Between like materials the Tauc gap did no better than predicting no change. There were too few cases to judge dielectric constant κ. No formation energy or thermal conductivity was compared.", "properties": {"density": {"bar": "met", "least_change_taken_as_resolved": "10%"}, "Young's modulus": {"bar": "missed, with an error in a change of 20%, against a bar of 13% and 44% for predicting no change", "least_change_taken_as_resolved": "22%"}, "refractive index": {"bar": "missed, with an error in a change of 11%, against a bar of 3.5% and 22% for predicting no change", "least_change_taken_as_resolved": "13%"}, "mean bond length": {"bar": "missed, with an error in a change of 2.7% among films, against a bar of 2% and 22% for predicting no change", "least_change_taken_as_resolved": "4%"}, "mean coordination number": {"bar": "missed, with an error in a change of 13% (15% among films), against a bar of 10% and 69% for predicting no change", "least_change_taken_as_resolved": "17%"}}, "failed": {"Tauc gap, between like materials": "an error in a change of 29%, against a bar of 9% and 24% for predicting no change"}}, "atoms_in_the_cell": {"Ge": 48, "In": 12, "Te": 37}, "density_g_per_cm3": 5.725, "youngs_modulus_gpa": 42.1, "mean_coordination": 3.485, "mean_bond_length_angstrom": 2.694, "formation_energy_ev_per_atom": -0.009, "bulk_modulus_gpa": 31.961, "shear_modulus_gpa": 16.439, "failures": [], "structure_from_the_learned_potential": {"cubic_cell_side_angstrom": 14.086, "positions_angstrom": {"Ge": [[5.497, 8.039, 8.659], [1.888, 7.834, 6.699], [13.677, 12.669, 9.046], [3.84, 3.944, 9.452], [8.125, 5.599, 6.363], [6.205, 3.132, 0.868], [0.961, 11.741, 6.141], [0.764, 10.591, 12.484], [6.581, 3.586, 6.197], [12.134, 5.5, 13.912], [3.266, 10.703, 11.92], [13.021, 9.165, 1.142], [0.681, 13.417, 2.213], [10.909, 6.022, 3.534], [13.858, 4.843, 8.362], [5.344, 10.451, 8.222], [9.707, 9.213, 12.323], [7.377, 10.019, 13.069], [4.608, 7.291, 10.821], [13.339, 6.048, 4.337], [0.743, 5.672, 6.275], [1.501, 8.859, 8.924], [3.125, 3.682, 3.396], [10.067, 2.429, 8.19], [2.123, 7.294, 10.735], [10.405, 3.5, 14.059], [1.632, 1.546, 6.415], [1.357, 3.719, 1.673], [2.451, 3.855, 5.802], [7.771, 4.29, 11.388], [13.448, 3.927, 3.039], [1.767, 1.335, 0.944], [5.45, 11.404, 5.887], [4.215, 7.045, 6.844], [7.788, 7.353, 8.105], [7.929, 11.039, 5.276], [10.495, 0.065, 2.017], [12.477, 12.929, 3.199], [5.33, 4.949, 11.16], [3.811, 10.262, 4.333], [1.446, 9.516, 4.935], [4.418, 4.565, 7.078], [0.826, 7.9, 12.766], [1.636, 5.008, 9.939], [11.031, 3.825, 2.417], [6.919, 12.474, 13.463], [8.367, 1.388, 0.822], [5.087, 9.07, 12.403]], "In": [[6.706, 1.112, 4.532], [2.432, 1.661, 12.394], [4.207, 10.694, 1.675], [11.66, 13.444, 12.338], [6.933, 13.992, 8.12], [12.289, 8.723, 6.25], [6.157, 6.915, 1.374], [11.604, 5.392, 9.759], [11.841, 1.329, 6.352], [9.228, 11.577, 2.668], [9.522, 10.682, 10.037], [0.844, 5.534, 13.981]], "Te": [[2.959, 11.153, 9.251], [0.41, 13.312, 11.608], [9.193, 9.5, 7.357], [10.833, 7.34, 1.25], [10.953, 13.168, 9.598], [11.921, 10.285, 3.317], [1.205, 11.074, 1.014], [8.182, 0.421, 12.389], [10.902, 2.823, 10.66], [13.919, 1.722, 4.354], [4.048, 1.395, 2.377], [8.84, 13.368, 6.144], [0.405, 3.643, 11.82], [7.247, 9.561, 1.58], [13.209, 9.937, 9.211], [4.158, 4.069, 13.355], [8.643, 7.076, 4.267], [3.673, 1.371, 9.864], [0.768, 7.708, 2.929], [5.619, 4.681, 3.075], [10.896, 11.169, 13.83], [4.64, 13.839, 6.553], [7.389, 2.668, 8.64], [6.822, 13.394, 1.897], [10.555, 4.798, 6.879], [12.39, 7.276, 11.85], [4.26, 12.696, 13.401], [12.245, 1.327, 0.26], [12.483, 12.572, 5.882], [5.351, 8.024, 4.699], [3.755, 8.069, 0.362], [13.915, 2.2, 8.337], [6.747, 11.89, 9.992], [9.983, 1.953, 3.915], [2.326, 12.997, 4.22], [7.937, 5.212, 14.005], [8.865, 6.63, 10.386]]}}, "structure_relaxed_by_dft": {"cubic_cell_side_angstrom": 14.062, "positions_angstrom": {"Ge": [[5.469, 8.023, 8.701], [1.836, 7.755, 6.782], [13.674, 12.684, 9.142], [3.839, 4.086, 9.39], [8.077, 5.477, 6.359], [6.212, 3.183, 0.859], [1.17, 11.815, 6.137], [0.616, 10.651, 12.51], [6.564, 3.446, 6.199], [12.102, 5.482, 13.885], [3.142, 10.795, 11.963], [13.161, 9.115, 1.229], [0.672, 13.385, 2.115], [10.946, 6.055, 3.572], [13.813, 4.851, 8.401], [5.313, 10.418, 8.219], [9.566, 9.205, 12.315], [7.261, 10.038, 13.138], [4.581, 7.351, 10.904], [13.389, 5.945, 4.286], [0.742, 5.568, 6.275], [1.449, 8.839, 8.996], [3.102, 3.573, 3.409], [10.065, 2.433, 8.198], [2.108, 7.333, 10.835], [10.332, 3.52, 14.028], [1.688, 1.446, 6.689], [1.365, 3.656, 1.649], [2.447, 3.729, 5.854], [7.734, 4.266, 11.446], [13.429, 3.792, 3.016], [1.791, 1.305, 0.835], [5.439, 11.222, 5.849], [4.199, 7.023, 6.874], [7.751, 7.269, 8.089], [7.887, 10.71, 5.089], [10.448, 0.206, 2.138], [12.487, 12.939, 3.257], [5.317, 5.005, 11.18], [3.801, 10.222, 4.252], [1.489, 9.489, 5.056], [4.438, 4.573, 7.031], [0.879, 7.964, 12.908], [1.639, 5.084, 9.941], [11.0, 3.838, 2.458], [6.678, 12.512, 13.32], [8.278, 1.356, 0.826], [4.967, 9.141, 12.535]], "In": [[6.646, 1.097, 4.345], [2.316, 1.559, 12.154], [4.481, 10.956, 1.634], [11.191, 13.647, 12.27], [7.16, 13.811, 7.848], [12.579, 8.994, 6.26], [6.104, 6.908, 1.559], [11.548, 5.428, 9.827], [11.852, 1.308, 6.393], [9.369, 11.615, 2.158], [9.507, 10.521, 9.922], [0.796, 5.55, 14.034]], "Te": [[2.914, 11.129, 9.264], [0.18, 13.442, 11.732], [9.224, 9.358, 7.267], [10.886, 7.344, 1.283], [10.905, 13.055, 9.458], [11.867, 10.295, 3.317], [1.351, 11.049, 1.054], [8.204, 0.466, 12.336], [10.83, 2.798, 10.716], [13.924, 1.676, 4.428], [4.09, 1.383, 2.26], [8.907, 13.122, 5.763], [0.414, 3.717, 11.806], [7.513, 9.412, 1.665], [13.146, 9.955, 9.337], [4.143, 3.916, 13.272], [8.582, 6.979, 4.26], [3.502, 1.519, 9.488], [0.86, 7.698, 3.004], [5.564, 4.604, 3.191], [11.0, 11.125, 13.6], [4.757, 13.732, 6.439], [7.398, 2.458, 8.663], [6.735, 13.307, 1.789], [10.536, 4.812, 6.922], [12.373, 7.333, 11.894], [4.115, 13.08, 12.821], [12.165, 1.273, 0.369], [12.618, 12.541, 5.963], [5.326, 7.962, 4.721], [3.713, 8.038, 0.523], [13.806, 2.177, 8.459], [6.811, 11.859, 9.877], [9.924, 2.073, 4.051], [2.374, 13.073, 4.101], [7.936, 5.317, 13.975], [8.821, 6.621, 10.404]]}}, "run_times": ["melt and quench on a learned NEP in LAMMPS, and an anneal on PET-MAD-S 1.6, 6 runs (97 to 103 atoms): 997 to 1,131 s each on 4 vCPUs (AMD EPYC).", "r²SCAN+rVV10 relaxation in VASP, 6 runs (97 to 103 atoms): 614 to 1,138 s each on 16 vCPUs (AMD EPYC, Intel Xeon).", "r²SCAN response to a field in VASP, with no result, 3 runs: 54 to 154 s each on 16 vCPUs (AMD EPYC, Intel Xeon).", "r²SCAN+rVV10 elastic constants in VASP, 6 runs (97 to 103 atoms): 586 to 1,558 s each on 16 vCPUs (AMD EPYC, Intel Xeon).", "HSE06 levels in VASP, 4 runs (97 to 103 atoms): 143 to 205 s each on 16 vCPUs (AMD EPYC).", "r²SCAN optical spectrum in VASP, 4 runs (97 to 103 atoms): 513 to 1,023 s each on 16 vCPUs (AMD EPYC).", "r²SCAN response to a field in VASP (103 atoms): 2,571 s on 16 vCPUs (AMD EPYC).", "r²SCAN+rVV10 force constants in VASP (103 atoms): 570 s on 16 vCPUs (Intel Xeon)."]}